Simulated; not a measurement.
{"formula": "MnTi2O5", "space_group": "Cmcm", "property": "magnetic ground state among collinear orders", "method": {"name": "r²SCAN+U (U = 1.7 eV on Mn and 1.4 eV on Ti)", "program": "dft", "known_error": "On oxides and halides with a U in our tests, it told rightly whether a magnet has a net moment or is an antiferromagnet in 158 of 184, missed measured ordered moments by 0.3 μB on average, and gave an order to 10 of 11 that really have none. Its competing phases and elements may have used one too. Put on one zero, their energies agreed within 0.13 meV per atom in nine of ten, but about one magnetic run in fifty ended in another state."}, "notes": ["The moments are spins alone, and a site's is that within a sphere whose radius is about 0.4 of its atom's shortest bond.", "In our tests on oxides of divalent Mn or Ni, the gap in r²SCAN with a U was mostly too narrow, by up to 1.8 eV."], "caution": "Some of these results are doubtful; see the notes after them.", "values": {"magnetic_order": "antiferromagnetic", "kind_of_order_is_decided_in_this_method": true, "net_moment_μB_per_formula_unit": 0.0, "site_moments_μB": {"Mn": [4.07, -4.07]}, "list_of_orders": [{"order": "the ground state's order (spins opposed in all of the Mn–Mn pairs at 3.73 Å, half at 5.30 Å, half at 5.59 Å and all at 6.38 Å)", "energy_meV_per_magnetic_atom": -12.1}, {"order": "spins opposed in all of the Mn–Mn pairs at 3.73 Å, half at 5.30 Å, half at 5.59 Å and half at 6.38 Å", "energy_meV_per_magnetic_atom": -11.6}, {"order": "spins opposed in all of the Mn–Mn pairs at 3.73 Å, half at 5.30 Å, half at 5.59 Å and none at 6.38 Å", "energy_meV_per_magnetic_atom": -11.0}, {"order": "spins opposed in none of the Mn–Mn pairs at 3.73 Å, all at 5.30 Å, none at 5.59 Å and all at 6.38 Å", "energy_meV_per_magnetic_atom": -2.1}, {"order": "parallel spins", "energy_meV_per_magnetic_atom": 0}]}, "structure": {"cell": {"a": 3.725, "b": 9.916, "c": 10.263}, "sites": [["Mn", "4c", 0, 0.1916, 0.25], ["Ti", "8f", 0, 0.1319, 0.5664], ["O", "4c", 0, 0.7959, 0.25], ["O", "8f", 0, 0.0456, 0.1094], ["O", "8f", 0, 0.3139, 0.0575]], "relaxed_in": "r²SCAN+U (U = 1.7 eV on Mn and 1.4 eV on Ti)", "starting_structure": "a calculated one from the Open Quantum Materials Database"}, "ground_state": {"method": "r²SCAN+U", "program": "dft", "energy_above_hull_meV_per_atom": 16}, "notes_on_the_results": {"notes": ["By their coarse meshes of k-points, the list's energies can be several meV off.", "Spins are opposed in all of the Mn–Mn pairs at 3.73 Å and in half at 5.30 Å. The spins form (110) layers 1.3 to 2.2 Å apart, two up and two down.", "This is the lowest state found from nine collinear starts. The list's distances and energies, per Mn, are from rougher runs with fewer k-points, on the structure relaxed from parallel spins. With the two compared states relaxed and with the full k-points, this state lies 12.4 meV per Mn below parallel spins. The list leaves out further states, from −1.8 up."]}}